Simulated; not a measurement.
{"formula": "Sc3Zn4Ge4", "space_group": "C2/m", "property": "electric field gradients and quadrupole couplings", "method": {"name": "r²SCAN", "program": "dft", "known_error": "In our tests on 74 crystals, 83 quadrupole couplings of various elements lay typically 10% from the measured ones, and within 25% four times in five, though small ones can be far off."}, "notes": ["The gradients are for atoms at rest. Vzz is the tensor's principal value of largest size. A coupling is the size of eQVzz/h, for the isotope's tabulated quadrupole moment Q (Stone, IAEA, INDC(NDS)-0833, 2021). A site's number counts its element's sites in the structure's order."], "values": {"sites": {"Sc1": {"Vzz_1e21_V_per_m2": 1.34, "asymmetry": 0.14, "Vzz_axis": "at 75° to its shortest bond (to Ge)", "isotope": "45Sc", "quadrupole_coupling_size_MHz": 7.13, "highest_NQR_line_MHz": 1.52}, "Sc2": {"Vzz_1e21_V_per_m2": 1.17, "asymmetry": 0.44, "Vzz_axis": "at 51° to its shortest bond (to Zn)", "isotope": "45Sc", "quadrupole_coupling_size_MHz": 6.23, "highest_NQR_line_MHz": 1.31}, "Zn1": {"Vzz_1e21_V_per_m2": 2.92, "asymmetry": 0.47, "isotope": "67Zn", "quadrupole_coupling_size_MHz": 8.63, "highest_NQR_line_MHz": 2.49}, "Zn2": {"Vzz_1e21_V_per_m2": -1.57, "asymmetry": 0.24, "isotope": "67Zn", "quadrupole_coupling_size_MHz": 4.62, "highest_NQR_line_MHz": 1.37}, "Ge1": {"Vzz_1e21_V_per_m2": 6.79, "asymmetry": 0.36, "isotope": "73Ge", "quadrupole_coupling_size_MHz": 32.2, "highest_NQR_line_MHz": 5.3}, "Ge2": {"Vzz_1e21_V_per_m2": 7.31, "asymmetry": 0.7, "isotope": "73Ge", "quadrupole_coupling_size_MHz": 34.6, "highest_NQR_line_MHz": 5.53}}}, "structure": {"cell": {"a": 14.912, "b": 4.002, "c": 6.823, "beta": 110.06}, "sites": [["Sc", "2a", 0, 0, 0], ["Sc", "4i", 0.1236, 0, 0.601], ["Zn", "4i", 0.3341, 0, 0.6586], ["Zn", "4i", 0.3455, 0, 0.0464], ["Ge", "4i", 0.2182, 0, 0.209], ["Ge", "4i", 0.4976, 0, 0.6849]], "relaxed_in": "r²SCAN", "starting_structure": "a calculated one from the Alexandria database"}, "ground_state": {"method": "r²SCAN", "program": "dft", "energy_above_hull_meV_per_atom": 93, "magnetic_order": "none"}, "notes_on_the_results": {"notes": ["At Zn1, Zn2, Ge1 and Ge2, a coarser mesh of k-points may change the gradient by up to a quarter, or by 0.04 × 10²¹ V/m² where it is small.", "The remaining notes are on the crystal's structure and ground state.", "The crystal's relaxation began in space group P-1 with 11 atoms in the primitive cell, and ended within 0.03 Å of the higher symmetry of space group C2/m."]}, "run_times": {"this_property": ["r²SCAN single point with electric field gradients, 2 runs (11 atoms): 22 s (480 k-points) and 40 s (1,040 k-points) on 16 vCPUs (AMD EPYC)."]}}